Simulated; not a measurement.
{"formula": "VNiPt2", "space_group": "I4/mmm", "property": "magnetic ordering temperature, exchange couplings and magnons", "method": {"name": "r²SCAN linear response, with a classical Monte Carlo", "program": "The DFT code and UppASD 6.0.2"}, "notes": ["The spins are turned slightly, with all the electrons free to relax, and the energy is mapped on E = −Σ J e·e over pairs of unit vectors, so a positive J favours parallel spins.", "The model leaves out anisotropy, which can hold a collinear order against a small gain.", "The Curie–Weiss temperature is much rougher than an ordering temperature, and can have the wrong sign where couplings compete.", "A coupling's neighbours are the number of such pairs that an atom of its first site has, on average.", "The values leave out spin–orbit coupling.", "The remaining notes are on the crystal's structure and ground state.", "r²SCAN can give a metal moments that are too large, or that the real one lacks, and can choose the wrong order."], "caution": "Some of these results are doubtful; see the notes after them.", "values": {"neel_temperature_K": null, "mean_field_temperature_K": null, "curie_weiss_temperature_K": 93, "model_keeps_the_order": false, "magnon_bandwidth_meV": null, "mean_spins_with_what_they_induce_μB": {"V": 0.6}, "chief_couplings": [{"pair": "V–V", "distance_Å": 3.81, "neighbours": 4, "spins": "opposed", "J_meV": -4.8}, {"pair": "V–V", "distance_Å": 4.6, "neighbours": 8, "spins": "half opposed", "J_meV": -2.8}, {"pair": "V–V", "distance_Å": 5.38, "neighbours": 4, "spins": "parallel", "J_meV": 14.1}, {"pair": "V–V", "distance_Å": 7.08, "neighbours": 8, "spins": "opposed", "J_meV": 0.34}, {"pair": "V–V", "distance_Å": 7.08, "neighbours": 8, "spins": "parallel", "J_meV": 0.05}, {"pair": "V–V", "distance_Å": 7.45, "neighbours": 2, "spins": "parallel", "J_meV": 2.4}, {"pair": "V–V", "distance_Å": 8.37, "neighbours": 8, "spins": "opposed", "J_meV": -0.7}, {"pair": "V–V", "distance_Å": 10.77, "neighbours": 2, "spins": "parallel", "J_meV": 0.8}, {"pair": "V–V", "distance_Å": 10.77, "neighbours": 2, "spins": "parallel", "J_meV": 0.4}]}, "structure": {"cell": {"a": 3.806, "c": 7.453}, "sites": [["V", "2a", 0, 0, 0], ["Ni", "2b", 0, 0, 0.5], ["Pt", "4d", 0, 0.5, 0.25]], "relaxed_in": "r²SCAN", "starting_structure": "a calculated one from the Open Quantum Materials Database"}, "ground_state": {"method": "r²SCAN", "program": "dft", "energy_above_hull_meV_per_atom": 0, "magnetic_order": "antiferromagnetic"}, "notes_on_the_results": {"notes": ["In this calculation it is a metal. The moment on Ni (0.30 μB) counts as induced, and not as a spin. Induced moments are by Hirshfeld's partitioning.", "All of one atom's couplings add up to: V +90.6 meV. In such a sum each counts as positive where it favours this order. The model fades them out between 12 and 24 Å, and each sum is of the faded ones, though the chief couplings are given whole. Pairs that the crystal's symmetry relates have different couplings in this order, which no Heisenberg model on a rigid lattice would give. The couplings are therefore averaged, and then add up to: V +96.3 meV. In the model, parallel spins lie 36 meV per spin above this order, with the structure held.", "In the model this order is stable against every small turn, so no spiral, canting or other order lies lower. That is for the averaged couplings. With those that were calculated, a small turn lowers this order's energy markedly, so a canted state or another order may lie lower.", "In a classical Monte Carlo (UppASD) it orders at 299 K, against 373 K in mean field. Moments this small change their size as they turn, which the model leaves out, so the temperatures may be wrong by a factor of two or more.", "Magnons, by UppASD's linear spin-wave theory without anisotropy: their band is 515 meV wide, and long waves travel at 110 km/s in the fastest direction. The long waves' speed in the slowest direction couldn't be settled. The higher magnons would be broadened by the electrons' spin flips. The model holds these small moments at a fixed size, so its magnons may be far off.", "Since the couplings that were calculated leave this order far from stable, neither its ordering temperatures nor its magnons count as values.", "The response is on a k-mesh of 1,089 points, with a smearing of 0.1 eV.", "A metal's distant couplings converge slowly. In our test on 142 metals of up to 16 atoms, by the force theorem, a k-mesh 1.5 times as fine, with the couplings faded out by 36 Å, changed the mean-field temperature by a median 1%. It changed those stiffnesses and magnon speeds that we would give as values by a median 3%, and one in ten by over 14%, and it reversed the order's stability against small turns in 9 of the metals."]}, "run_times": {"this_property": ["r²SCAN single point (8 atoms, 128 k-points, spin-polarised, light settings): 15 s on 4 vCPUs (Intel Xeon).", "r²SCAN single point with exchange couplings (8 atoms, 1,089 k-points, spin-polarised): 16 min on 16 vCPUs (Intel Xeon).", "UppASD, classical Heisenberg Monte Carlo temperature scan with the model's ground state and spin waves (2 spins and 1,054 couplings per cell, supercells of some thousands of spins): 4.0 min on 4 vCPUs (AMD EPYC).", "Together these used 4.5 vCPU-hours."]}}